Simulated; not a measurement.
{"material": "amorphous SiO₂/largely crystalline HfO₂ with an oxide layer of 75% Ba and 25% Ti", "family": "dipole layers between amorphous silica and largely crystalline hafnia", "design": {"dopant": "Ba", "codopant": "Ti", "share": 25}, "added_cations_1e14_per_cm2": {"Ba": 5.44, "Ti": 1.81}, "method": "Learned potentials made this structure. NEP89 quenched the two films, and PET-MAD relaxed them, and then, with every mass set to 25 u, melted the middle of the stack at 5000 K, held it at 3200 K for 4.5 ps, cooled it to 1400 K in 9 ps and then to 100 K, and relaxed it. r²SCAN at 500 eV (PAW, Γ point, dipole correction) then relaxed it for up to 12 steps, towards 0.12 eV/Å. Atoms tagged 0 stayed where the potentials put them, and those tagged 2 moved as one body. The undoped stacks' and crystalline oxides' values were calculated beforehand in the DFT code, with the same PAW files. A threshold shift is the vacuum step of a blank, which is the same stack with a layer of HfO₂, less this stack's.", "check_against_measurements": "This method missed its check: for six elements, differences between mean shifts were 0.32 V off, where 0.25 was allowed and predicting no change gives 0.44. That supports a large change's direction, and not its size. The other quantities are unchecked. No measured shift was compared for Ba. Measured with Ti alone, in other stacks: about +0.25 V for 1 nm of its oxide (Maeng et al., Applied Physics Letters 96, 082905, 2010).", "limits": "There is no silicon channel, gate metal or fixed charge, and the layer was put at the interface by hand. The potentials have no explicit long-range electrostatics. PET-MAD's energies favour large dipoles more than r²SCAN's do, so it probably exaggerates differences between layers. The slab's free faces can set its gap. The melt's height is fixed by an assumed volume for each oxide, which the added thickness mostly repeats.", "note": "This is one small glass. Its step scatters from glass to glass by 0.6 to 1.2 V, depending on the layer, so only the mean of many is a prediction. A state's shares are as the DFT code divides it among the atoms, and another division would give other shares.", "zero_of_the_shifts": "The blank only adds HfO₂ to HfO₂, which should shift nothing, yet its vacuum step lies 0.26 ± 0.05 V from that of the stack with no layer, for an unknown cause. So the zero of these shifts is unsure by about that much, and those from the blank were mostly more negative than the measured ones.", "threshold_shift_of_all_cells_V": {"mean": -1.033, "standard_error": 0.081, "cells": 127, "mean_from_the_stack_with_no_layer": -0.768}, "r2SCAN": {"vacuum_step_hafnia_less_silica_eV": -1.621, "slab_gap_eV": 3.402, "highest_filled_state_shares": {"O": 0.95, "Si": 0.01, "Hf": 0.0, "Ti": 0.01, "Ba": 0.03}, "lowest_empty_state_shares": {"O": 0.23, "Si": 0.0, "Hf": 0.05, "Ti": 0.71, "Ba": 0.01}, "threshold_shift_V": 0.45, "largest_force_left_eV_per_angstrom": 0.056, "dopants": {"Ba": {"effective_coordination_number": 5.31, "oxygen_bond_angstrom": 2.712, "share_of_its_oxygens_on_Si": 0.46, "share_of_its_oxygens_on_Hf": 0.54}, "Ti": {"effective_coordination_number": 4.65, "oxygen_bond_angstrom": 1.881, "share_of_its_oxygens_on_Si": 0.22, "share_of_its_oxygens_on_Hf": 0.67}}, "Si_O_Si_bridges": 42, "oxygens_on_one_Si": 12, "O_O_bonds": 0}, "structure_from_the_learned_potentials": {"cell_angstrom": [10.5, 10.5, 29.0], "elements": "O O O O O Si Si O O O O O O O Si O O Si O O O Si Si Si Si O O Si O O O Si O Si O O O O O O O Si O O O Si O Si O O Si Si O O Si O Si O O Si Si O O O Si O Si O O Si O Si Hf Hf Hf Hf Hf O O O O Hf O O Hf O Hf Hf Hf O O O O Hf O Hf O O O O O O O O O O O O O O O Hf Hf O Hf O Hf O O O Hf O Hf O O O O Hf O Hf O Hf Hf Hf O O O O O O O O O Hf Ti O O O Ba Ba Ba Ti Ba O O O Ba Ba O O O O", "tags": "111011110011111000011110100010110000011011011000010000010010110001100001212121212122212122111222111222212211211212212212111122111111212212212211111111111111111111", "positions_angstrom": [[3.157, 1.038, 12.212], [1.917, 7.596, 10.156], [2.269, 4.874, 9.833], [6.349, 4.383, 5.547], [6.704, 9.041, 8.99], [8.215, 7.2, 17.424], [2.626, 6.243, 10.728], [6.184, 7.899, 11.302], [3.03, 7.819, 5.899], [0.044, 4.913, 8.277], [10.216, 0.021, 10.062], [0.209, 4.259, 11.574], [7.792, 9.933, 11.247], [6.013, 5.227, 11.404], [9.664, 1.988, 13.873], [4.617, 9.996, 6.067], [5.6, 1.878, 5.553], [1.66, 4.864, 8.334], [2.139, 3.711, 7.301], [4.154, 6.584, 10.298], [5.235, 10.357, 10.887], [6.558, 3.703, 11.299], [2.44, 8.806, 9.21], [7.954, 4.515, 5.811], [5.716, 6.527, 10.533], [3.749, 8.804, 8.248], [10.024, 2.492, 7.233], [2.183, 3.877, 5.68], [6.293, 2.995, 9.857], [4.959, 3.397, 7.626], [9.821, 0.442, 14.353], [9.563, 3.239, 11.217], [3.728, 3.622, 5.25], [8.817, 10.15, 5.947], [9.662, 0.844, 5.215], [1.021, 2.878, 5.085], [1.15, 9.013, 8.246], [5.804, 2.918, 12.487], [6.49, 6.452, 9.111], [2.187, 6.271, 7.738], [2.31, 6.042, 12.258], [3.769, 0.613, 10.813], [5.723, 0.973, 8.026], [9.374, 8.381, 9.632], [2.696, 10.036, 10.217], [6.803, 7.678, 8.098], [1.872, 5.429, 5.272], [10.202, 9.527, 8.73], [5.679, 7.827, 6.929], [4.31, 3.448, 14.853], [5.149, 3.364, 5.998], [10.038, 2.383, 5.605], [9.385, 9.998, 7.448], [8.171, 4.303, 7.426], [5.798, 0.552, 6.444], [3.964, 1.863, 9.747], [9.48, 3.697, 8.174], [8.848, 3.365, 5.065], [9.792, 1.93, 12.194], [4.233, 8.568, 6.734], [6.435, 9.346, 10.559], [9.329, 2.985, 9.616], [7.244, 10.468, 6.064], [8.555, 5.945, 5.294], [9.135, 7.288, 6.014], [0.327, 2.885, 14.592], [5.232, 2.317, 8.822], [8.223, 7.359, 7.373], [0.26, 7.228, 6.191], [1.817, 6.752, 6.227], [8.934, 8.699, 5.212], [9.328, 9.401, 10.941], [0.951, 1.296, 23.499], [4.387, 4.868, 19.674], [3.546, 3.046, 22.414], [9.9, 8.126, 19.73], [8.794, 6.546, 22.391], [8.183, 2.592, 14.238], [2.429, 4.794, 22.118], [6.153, 3.495, 19.73], [7.674, 4.797, 22.106], [4.233, 8.572, 16.564], [4.916, 3.05, 23.888], [7.358, 10.04, 23.924], [6.21, 1.294, 23.51], [8.922, 9.999, 20.24], [3.546, 6.548, 22.411], [4.643, 5.212, 15.871], [8.792, 10.046, 22.39], [2.103, 3.043, 23.935], [8.972, 6.405, 20.326], [4.091, 1.51, 18.037], [6.178, 6.253, 20.086], [6.211, 4.796, 23.508], [10.161, 3.045, 23.866], [0.955, 4.793, 23.501], [9.329, 0.895, 18.115], [0.927, 9.674, 19.529], [2.592, 5.303, 16.11], [4.956, 1.302, 21.929], [4.956, 8.296, 21.927], [7.36, 6.546, 23.922], [2.101, 6.546, 23.928], [6.257, 10.247, 19.931], [7.675, 8.295, 22.103], [10.203, 1.299, 21.909], [0.134, 4.856, 17.765], [8.972, 3.399, 20.169], [10.204, 8.3, 21.911], [7.814, 7.672, 15.986], [6.089, 9.739, 16.949], [6.212, 8.293, 23.506], [7.628, 4.881, 19.748], [7.359, 3.047, 23.924], [0.955, 8.297, 23.498], [2.468, 4.809, 19.058], [3.544, 10.049, 22.41], [4.915, 10.049, 23.882], [2.347, 8.093, 17.365], [2.1, 10.046, 23.932], [1.115, 6.491, 16.799], [3.706, 6.787, 20.349], [5.196, 1.664, 19.721], [4.565, 8.176, 18.471], [10.162, 6.547, 23.865], [4.915, 6.547, 23.887], [3.778, 2.99, 20.357], [5.709, 8.195, 20.03], [6.557, 4.53, 15.232], [2.601, 8.329, 19.454], [1.042, 6.963, 19.737], [0.646, 4.633, 19.674], [8.792, 3.047, 22.391], [10.465, 0.964, 19.751], [2.428, 1.298, 22.116], [10.203, 4.794, 21.913], [6.606, 1.518, 18.037], [2.43, 8.3, 22.118], [4.954, 4.8, 21.928], [0.943, 2.619, 19.392], [10.159, 10.052, 23.864], [7.674, 1.295, 22.113], [7.898, 5.646, 17.88], [7.607, 10.346, 18.467], [5.207, 0.851, 16.674], [0.467, 7.03, 15.134], [7.612, 8.214, 18.689], [3.798, 10.36, 15.837], [7.719, 9.564, 14.3], [2.453, 3.489, 12.777], [1.476, 9.834, 13.394], [6.143, 3.038, 14.311], [8.561, 3.272, 16.726], [9.886, 8.784, 12.297], [4.695, 7.159, 15.354], [4.9, 4.928, 17.761], [10.041, 6.168, 13.01], [2.09, 2.901, 16.907], [3.655, 9.81, 20.324], [8.118, 3.896, 11.639], [6.128, 1.439, 15.242], [9.815, 7.558, 17.755]]}, "structure_after_r2SCAN": {"cell_angstrom": [10.5, 10.5, 29.0], "elements": "O O O O O Si Si O O O O O O O Si O O Si O O O Si Si Si Si O O Si O O O Si O Si O O O O O O O Si O O O Si O Si O O Si Si O O Si O Si O O Si Si O O O Si O Si O O Si O Si Hf Hf Hf Hf Hf O O O O Hf O O Hf O Hf Hf Hf O O O O Hf O Hf O O O O O O O O O O O O O O O Hf Hf O Hf O Hf O O O Hf O Hf O O O O Hf O Hf O Hf Hf Hf O O O O O O O O O Hf Ti O O O Ba Ba Ba Ti Ba O O O Ba Ba O O O O", "tags": "111011110011111000011110100010110000011011011000010000010010110001100001212121212122212122111222111222212211211212212212111122111111212212212211111111111111111111", "positions_angstrom": [[3.203, 0.974, 12.252], [1.951, 7.604, 10.156], [2.318, 4.887, 9.812], [6.349, 4.383, 5.547], [6.726, 9.042, 8.983], [8.433, 7.211, 17.19], [2.678, 6.253, 10.704], [6.282, 7.89, 11.304], [3.03, 7.819, 5.899], [0.044, 4.913, 8.277], [10.223, 0.072, 10.013], [0.27, 4.216, 11.517], [7.821, 9.978, 11.222], [6.049, 5.219, 11.389], [9.779, 1.95, 13.811], [4.617, 9.996, 6.067], [5.6, 1.878, 5.553], [1.66, 4.864, 8.334], [2.139, 3.711, 7.301], [4.203, 6.628, 10.309], [5.246, 10.31, 10.885], [6.621, 3.709, 11.231], [2.443, 8.829, 9.206], [7.954, 4.515, 5.811], [5.765, 6.534, 10.536], [3.749, 8.804, 8.248], [10.024, 2.492, 7.233], [2.183, 3.877, 5.68], [6.365, 3.021, 9.785], [4.959, 3.397, 7.626], [9.93, 0.432, 14.351], [9.603, 3.212, 11.19], [3.728, 3.622, 5.25], [8.817, 10.15, 5.947], [9.662, 0.844, 5.215], [1.021, 2.878, 5.085], [1.15, 9.013, 8.246], [5.862, 2.872, 12.376], [6.512, 6.447, 9.106], [2.187, 6.271, 7.738], [2.359, 6.019, 12.228], [3.793, 0.595, 10.832], [5.723, 0.973, 8.026], [9.402, 8.4, 9.67], [2.701, 10.076, 10.181], [6.803, 7.678, 8.098], [1.872, 5.429, 5.272], [10.202, 9.527, 8.73], [5.679, 7.827, 6.929], [4.475, 3.305, 14.824], [5.149, 3.364, 5.998], [10.038, 2.383, 5.605], [9.385, 9.998, 7.448], [8.171, 4.303, 7.426], [5.798, 0.552, 6.444], [4.024, 1.881, 9.805], [9.48, 3.697, 8.174], [8.848, 3.365, 5.065], [9.833, 1.888, 12.137], [4.233, 8.568, 6.734], [6.474, 9.345, 10.552], [9.343, 2.963, 9.598], [7.244, 10.468, 6.064], [8.555, 5.945, 5.294], [9.135, 7.288, 6.014], [0.446, 2.873, 14.486], [5.253, 2.322, 8.821], [8.223, 7.359, 7.373], [0.26, 7.228, 6.191], [1.817, 6.752, 6.227], [8.934, 8.699, 5.212], [9.375, 9.478, 10.939], [1.189, 1.318, 23.253], [4.581, 4.898, 19.432], [3.784, 3.068, 22.168], [10.122, 8.156, 19.474], [9.032, 6.568, 22.145], [8.304, 2.573, 14.162], [2.667, 4.817, 21.872], [6.357, 3.527, 19.422], [7.912, 4.819, 21.86], [4.481, 8.529, 16.328], [5.154, 3.072, 23.641], [7.597, 10.062, 23.678], [6.449, 1.317, 23.264], [9.149, 10.024, 19.994], [3.785, 6.57, 22.165], [4.818, 5.185, 15.638], [9.03, 10.068, 22.144], [2.341, 3.066, 23.689], [9.211, 6.432, 20.08], [4.272, 1.509, 17.802], [6.397, 6.302, 19.872], [6.449, 4.818, 23.261], [10.399, 3.068, 23.62], [1.193, 4.816, 23.255], [9.538, 0.926, 17.881], [1.161, 9.694, 19.264], [2.756, 5.286, 15.84], [5.194, 1.324, 21.682], [5.194, 8.318, 21.681], [7.598, 6.568, 23.676], [2.34, 6.568, 23.682], [6.496, 10.292, 19.673], [7.913, 8.318, 21.857], [10.441, 1.322, 21.663], [0.339, 4.9, 17.513], [9.177, 3.443, 19.934], [10.442, 8.322, 21.665], [8.025, 7.638, 15.74], [6.275, 9.725, 16.704], [6.45, 8.316, 23.26], [7.818, 4.918, 19.53], [7.597, 3.069, 23.678], [1.193, 8.319, 23.252], [2.661, 4.816, 18.828], [3.782, 10.071, 22.164], [5.153, 10.071, 23.636], [2.585, 8.069, 17.131], [2.338, 10.069, 23.685], [1.343, 6.528, 16.536], [3.911, 6.798, 20.111], [5.403, 1.686, 19.445], [4.792, 8.173, 18.24], [10.4, 6.569, 23.619], [5.153, 6.57, 23.641], [4.005, 3.006, 20.111], [5.938, 8.247, 19.787], [6.694, 4.504, 15.035], [2.829, 8.339, 19.208], [1.262, 6.991, 19.483], [0.823, 4.684, 19.422], [9.03, 3.069, 22.145], [10.693, 0.974, 19.502], [2.666, 1.32, 21.87], [10.441, 4.816, 21.667], [6.794, 1.528, 17.733], [2.668, 8.322, 21.871], [5.192, 4.823, 21.682], [1.116, 2.65, 19.155], [10.397, 10.074, 23.618], [7.913, 1.318, 21.866], [8.105, 5.675, 17.669], [7.812, 10.379, 18.19], [5.351, 0.827, 16.407], [0.777, 7.209, 14.878], [7.844, 8.248, 18.436], [3.948, 10.296, 15.631], [7.799, 9.575, 14.127], [2.515, 3.435, 12.706], [1.581, 9.69, 13.598], [6.291, 2.964, 14.172], [8.772, 3.308, 16.584], [9.937, 8.876, 12.294], [4.9, 7.13, 15.094], [5.083, 5.038, 17.53], [10.185, 6.248, 12.81], [2.26, 2.898, 16.705], [3.912, 9.808, 20.077], [8.173, 3.907, 11.603], [6.266, 1.273, 14.929], [10.035, 7.567, 17.504]]}, "run_times": ["melt and quench of 2 cells with the learned potential PET-MAD, 64 runs (162 atoms): 2,388 to 5,431 s each on 4 vCPUs (AMD EPYC, Intel Xeon).", "r²SCAN relaxation, 127 runs (162 atoms): 102 to 823 s each on 16 vCPUs (AMD EPYC, Intel Xeon).", "HSE06 single point, 4 runs (162 atoms): 502 to 1,070 s each on 16 vCPUs (AMD EPYC, Intel Xeon)."]}